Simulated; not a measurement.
{"material": "amorphous Sb₄₉Te₂₉Se₂₂", "nominal_atomic_percent": {"Sb": 49.0, "Se": 22.0, "Te": 29.0}, "how_its_cells_were_made": "A learned potential (a NEP) cooled 6 melts of about 100 atoms (starting temperature 1200 K) at 0.7 to 2.1 K/ps, under 0.3 GPa, and another, PET-MAD, annealed them. VASP, in r²SCAN+rVV10 without spin, then relaxed each glass's atoms and volume at 0 K. The melts were cooled under a load, which was chosen to bring six trial glasses near their measured densities. So fast a quench leaves more disorder than a real glass has, and the composition may really crystallise or unmix.", "cell": "Number 4 of 6. One cell's values scatter about the glass's.", "atoms_in_the_cell": {"Sb": 50, "Se": 22, "Te": 29}, "structure": {"method": "A learned potential's quench, last relaxed in r²SCAN+rVV10 by our DFT code.", "cubic_cell_side_angstrom": 14.944, "positions_angstrom": {"Sb": [[10.96, 1.52, 4.26], [4.51, 1.65, 11.11], [9.08, 13.18, 3.25], [3.95, 2.33, 7.41], [2.24, 6.61, 5.64], [2.94, 10.67, 14.77], [6.66, 9.76, 6.94], [14.35, 10.47, 12.1], [7.33, 9.77, 3.13], [1.49, 5.72, 3.0], [5.45, 14.61, 2.21], [9.0, 5.65, 3.49], [4.71, 7.68, 1.36], [14.21, 5.95, 11.28], [0.32, 9.3, 7.97], [12.27, 1.41, 13.81], [9.45, 7.85, 9.26], [6.45, 4.28, 14.0], [0.98, 4.23, 6.78], [6.84, 13.2, 10.0], [5.07, 6.06, 5.14], [10.37, 11.34, 13.65], [13.34, 2.81, 1.18], [11.57, 10.72, 11.13], [1.42, 1.83, 12.57], [8.39, 0.33, 14.66], [8.62, 9.04, 13.19], [8.43, 10.62, 9.26], [1.82, 12.99, 3.08], [8.82, 1.66, 8.01], [10.93, 7.98, 11.76], [7.47, 4.04, 10.07], [14.29, 1.73, 9.21], [13.12, 12.8, 1.31], [12.38, 5.59, 5.22], [10.75, 10.44, 6.43], [3.77, 6.55, 11.34], [8.17, 0.7, 4.6], [11.97, 14.04, 7.21], [10.46, 3.72, 13.62], [9.97, 1.31, 10.65], [1.26, 14.42, 14.36], [2.23, 2.08, 2.26], [2.2, 13.64, 7.23], [0.55, 6.85, 13.75], [12.59, 10.34, 4.23], [8.24, 5.6, 7.74], [10.75, 7.27, 1.75], [2.58, 12.61, 12.52], [3.2, 10.49, 10.07]], "Se": [[7.0, 9.74, 11.26], [12.78, 11.66, 7.74], [3.98, 12.07, 1.83], [6.64, 2.07, 12.59], [5.6, 0.73, 8.93], [0.89, 3.31, 0.37], [0.36, 11.31, 1.79], [8.2, 6.57, 1.2], [11.43, 8.18, 7.63], [14.02, 2.82, 12.09], [2.79, 8.54, 8.33], [5.3, 9.53, 14.57], [1.35, 0.45, 10.24], [4.9, 8.98, 3.7], [11.34, 13.04, 4.6], [4.85, 4.15, 9.83], [7.07, 13.26, 0.7], [14.05, 8.42, 10.21], [2.16, 8.45, 12.47], [0.91, 11.52, 9.34], [10.68, 3.64, 2.77], [7.14, 11.9, 4.6]], "Te": [[10.77, 0.0, 1.15], [12.49, 5.32, 14.71], [9.07, 13.45, 12.4], [5.11, 13.77, 12.42], [13.7, 13.22, 13.49], [3.75, 5.1, 13.76], [4.0, 4.34, 2.6], [7.24, 2.0, 2.26], [14.74, 0.28, 6.67], [13.88, 5.97, 7.62], [1.88, 11.45, 5.48], [14.18, 3.48, 4.6], [11.27, 2.62, 6.95], [8.64, 8.38, 5.22], [8.9, 13.8, 7.62], [7.45, 6.05, 12.04], [4.83, 12.0, 8.25], [5.83, 7.11, 7.87], [10.62, 10.16, 2.24], [6.04, 3.53, 6.05], [3.8, 0.26, 5.43], [1.65, 5.02, 10.16], [14.19, 0.13, 2.54], [13.61, 7.56, 3.6], [10.94, 3.95, 10.8], [1.98, 8.2, 1.68], [12.32, 14.77, 10.15], [13.58, 8.87, 14.31], [3.97, 1.06, 0.22]]}}, "density": {"method": "The volume that VASP's r²SCAN+rVV10 gave after the learned potential's quench.", "known_error": "It was about 4% under the measured density in 32 chalcogenide glasses and films.", "g_per_cm3": 5.73}, "thermal_conductivity": {"method": "Calculated by the harmonic theory of Allen and Feldman, in r²SCAN+rVV10 without spin, by our plane-wave PAW DFT code. That relaxed the cell's atoms again at its volume, to 0.003 eV/Å, and found its force constants by perturbation theory, at 300 eV and Γ. They were interpolated to 4×4×4 wavevectors. The long-ranged forces of the Born charges are left out in this cell, and the levels there are smeared by 0.05 eV. A mode's diffusivity sums its couplings to the others by the heat flux, and we gave that sum's delta function a Gaussian's standard deviation of 0.29 meV, which is four spacings of the lower half of the modes. The modes have Bose–Einstein statistics, and the structure is frozen at every temperature. Anharmonicity, the long free paths of sound waves, any electrons' heat and a film's interfaces are left out.", "known_error": "It usually reads low, and it failed its check on changes. For about 35 chalcogenide glasses and films at room temperature, it gave a median of about 0.75 of the measured value, and 0.6 to 1.15 for eight in ten. Most bulk selenides read about 0.7, as did Ge₂Sb₂Te₅, the best-measured film, while one laboratory's films and two Te-rich glasses mostly read high. It followed the changes among bulk Ge–Ga–Se glasses, but among like tellurides it did worse than assuming none. Other temperatures are unchecked, and many such glasses soften or crystallise below 600 K.", "at_300_k_w_per_m_k": 0.155, "along_x_y_and_z_at_300_k_w_per_m_k": [0.156, 0.167, 0.143], "by_temperature_w_per_m_k": {"100 K": 0.145, "150 K": 0.151, "200 K": 0.153, "250 K": 0.155, "300 K": 0.155, "400 K": 0.156, "500 K": 0.156, "600 K": 0.156}, "notes_on_the_results": {"cautions": ["Its response to a field was very uneven, or off by over 10% by the program's estimate, so it was run again without the field."]}}, "notes_on_the_results": {"remarks": ["1 of the 6 melts showed Bragg peaks at first, and ended amorphous only when cooled again, faster."]}, "run_times": ["r²SCAN+rVV10 relaxation, perturbation theory with a field and Allen–Feldman sums in our DFT code (101 atoms): 3,451 s on 16 vCPUs (AMD EPYC).", "r²SCAN+rVV10 relaxation, perturbation theory and Allen–Feldman sums in our DFT code (101 atoms): 2,948 s on 16 vCPUs (AMD EPYC)."]}